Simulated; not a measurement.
{"formula": "YAg3Ti4O12", "space_group": "Im-3", "property": "electric field gradients and quadrupole couplings", "method": {"name": "r²SCAN", "program": "dft", "known_error": "In our tests on 74 crystals, none a known magnet or with a U, 83 quadrupole couplings lay typically 10% from the measured ones, but small ones can be far off, and in four salts with nearly degenerate d orbitals Fe's Mössbauer splittings were mostly 1.6 to 3 times too large."}, "notes": ["The gradients are for atoms at rest. Vzz is the tensor's principal value of largest size. A coupling is the size of eQVzz/h, for the isotope's tabulated quadrupole moment Q (Stone, IAEA, INDC(NDS)-0833, 2021).", "The gradients are those of the magnetic state, whose order, uneven filling of the orbitals or slight distortion can give a site a gradient or an asymmetry that the structure's symmetry forbids. Where it makes a site's atoms differ, the largest is given. An NQR line leaves out the hyperfine field of that order, which would split it.", "The remaining notes are on the crystal's structure and ground state.", "Without a U, r²SCAN can turn an insulating oxide or halide with moments into a metal.", "r²SCAN can give a metal moments that are too large, or that the real one lacks, and can choose the wrong order."], "caution": "Some of these results are doubtful; see the notes after them.", "structure": {"cell": {"a": 7.594}, "sites": [["Ag", "6b", 0, 0.5, 0.5], ["Y", "2a", 0, 0, 0], ["Ti", "8c", 0.25, 0.25, 0.25], ["O", "24g", 0, 0.1917, 0.2805]], "relaxed_in": "r²SCAN", "starting_structure": "a calculated one from the Open Quantum Materials Database"}, "values": {"sites": {"Ag": {"Vzz_1e21_V_per_m2": 3.88, "asymmetry": 0.75}, "Y": {"Vzz_1e21_V_per_m2": 0.0}, "Ti": {"Vzz_1e21_V_per_m2": -2.46, "asymmetry": 0.0, "Vzz_axis": "along ⟨111⟩", "isotope": "49Ti", "quadrupole_coupling_size_MHz": 14.7, "highest_NQR_line_MHz": 3.15}, "O": {"Vzz_1e21_V_per_m2": 2.91, "asymmetry": 0.66, "isotope": "17O", "quadrupole_coupling_size_MHz": 1.8, "highest_NQR_line_MHz": 0.505}}}, "ground_state": {"method": "r²SCAN", "program": "dft", "energy_above_hull_meV_per_atom": 44, "magnetic_order": "ferromagnetic"}, "notes_on_the_results": {"notes": ["Among the atoms of Ti, Vzz lies along 4 different directions.", "At Ag and O, a coarser mesh of k-points may change the gradient by up to a quarter, or by 0.04 × 10²¹ V/m² where it is small.", "The remaining notes are on the crystal's structure and ground state.", "The ground state's Fermi level lies about 0.4 eV below a gap of about 0.8 eV, with 2 holes between them for every 20 atoms."]}, "run_times": {"this_property": ["r²SCAN single point with electric field gradients, 2 runs (20 atoms, spin-polarised): 18 s (8×8×8 k-mesh) and 26 s (864 k-points) on 16 vCPUs (AMD EPYC)."]}}